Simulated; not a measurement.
{"series": "Crystals in P4/mmm with 1 As, 1+4 Pd and 1 X in the primitive cell: Hall coefficients", "what_changes": "the element X, and at times its site or the structure's type", "about": "These values are gathered from the members' own records, and the series may have further members that aren't given here. A pair of members is compared in the methods that have both. The methods disagree on it if two put it in opposite orders, each by more than any stated margin, and it's otherwise too close to tell if one is within that margin. Signs are counted likewise. A percentage is null where the mean size is within the margin. Agreement between methods doesn't show that they're right.", "quantities": [{"quantity": "the mean weak-field Hall coefficient at 295 K, for equal mean free paths, in 1e-10 m³/C", "methods_and_checks": ["Plane-wave PAW DFT, on perfect crystals at zero pressure, some of which may really be disordered, or stable only at another pressure or temperature. The main method is r²SCAN. Every method takes the main one's 0 K lattice. The transport is semiclassical, and the scattering isn't calculated: all states are assumed to have equal paths. The mean is a third of the Hall tensor's trace, and is negative for electrons. Our Hall coefficients missed their lab check, which was fixed beforehand for equal paths. In 15 nonmagnetic compounds at room temperature, two of them silicides and none an aluminide, the main method's differed from the measured ones by a median 59%, with one sign wrong, and 5 of 14 elements' signs were wrong too. For equal times the compounds' differed by 57%, with no sign wrong. With the phonons' own scattering they differed by 39%, with no sign wrong, in the 14 that gave a value. Most of the measurements are of films or were read off figures, and three doubtful ones were left out. Other studies of three of our worst misses, which we looked for only afterwards, differ from those used by up to tenfold and lie nearer to ours, so these figures may overstate our errors up to twofold."], "members": [{"member": "Pd5GaAs (P4/mmm)", "note": "In r²SCAN its bands' parts of the mean Hall coefficient for equal paths nearly cancel, so unequal scattering could change even its sign.", "r²SCAN": 1.77, "PBEsol": 0.157, "LAK": 3.09, "HSE06": 2.1, "r²SCAN with spin–orbit coupling": 1.59}, {"member": "Pd5CdAs (P4/mmm)", "note": "For a field along at least one axis, the Hall coefficient's sign depends on the scattering.", "r²SCAN": 2.59, "PBEsol": 2.31, "LAK": 2.46, "HSE06": 2.56, "r²SCAN with spin–orbit coupling": 2.55}, {"member": "Pd5InAs (P4/mmm)", "note": "For a field along at least one axis, the Hall coefficient's sign depends on the scattering. In r²SCAN its bands' parts of the mean Hall coefficient for equal paths nearly cancel, so unequal scattering could change even its sign.", "r²SCAN": 0.022, "PBEsol": -0.74, "LAK": 1.3, "HSE06": -0.46, "r²SCAN with spin–orbit coupling": -0.776}, {"member": "Pd5HgAs (P4/mmm)", "note": "For a field along at least one axis, the Hall coefficient's sign depends on the scattering.", "r²SCAN": 1.73, "PBEsol": 1.37, "LAK": 2.09, "HSE06": 2.47, "r²SCAN with spin–orbit coupling": 1.55}, {"member": "Pd5TlAs (P4/mmm)", "note": "For a field along at least one axis, the Hall coefficient's sign depends on the scattering. In r²SCAN its bands' parts of the mean Hall coefficient for equal paths nearly cancel, so unequal scattering could change even its sign.", "r²SCAN": 1.49, "PBEsol": 0.265, "LAK": 2.32, "HSE06": 0.713, "r²SCAN with spin–orbit coupling": 2.27}], "agreement": {"margin": 0.05, "all methods": {"on_each_member's_sign": {"agree": 4, "disagree": 1}, "on_each_pair's_order": {"agree": 6, "disagree": 4}}, "PBEsol against r²SCAN": {"on_each_member's_sign": {"agree": 4, "disagree": 0, "too_close_to_tell": 1}, "on_each_pair's_order": {"agree": 8, "disagree": 1, "too_close_to_tell": 1}, "mean_difference": -0.848, "mean_absolute_difference_as_percent_of_the_mean_size": 55.8, "mean_absolute_difference_in_changes_between_members_as_percent_of_their_mean_size": 65.2}, "LAK against r²SCAN": {"on_each_member's_sign": {"agree": 4, "disagree": 0, "too_close_to_tell": 1}, "on_each_pair's_order": {"agree": 7, "disagree": 2, "too_close_to_tell": 1}, "mean_difference": 0.732, "mean_absolute_difference_as_percent_of_the_mean_size": 51.5, "mean_absolute_difference_in_changes_between_members_as_percent_of_their_mean_size": 70.5}, "HSE06 against r²SCAN": {"on_each_member's_sign": {"agree": 4, "disagree": 0, "too_close_to_tell": 1}, "on_each_pair's_order": {"agree": 9, "disagree": 0, "too_close_to_tell": 1}, "mean_difference": -0.0438, "mean_absolute_difference_as_percent_of_the_mean_size": 31.0, "mean_absolute_difference_in_changes_between_members_as_percent_of_their_mean_size": 71.0}, "r²SCAN with spin–orbit coupling against r²SCAN": {"on_each_member's_sign": {"agree": 4, "disagree": 0, "too_close_to_tell": 1}, "on_each_pair's_order": {"agree": 7, "disagree": 2, "too_close_to_tell": 1}, "mean_difference": -0.0836, "mean_absolute_difference_as_percent_of_the_mean_size": 26.0, "mean_absolute_difference_in_changes_between_members_as_percent_of_their_mean_size": 60.9}}}, {"quantity": "the mean weak-field Hall coefficient at 295 K, for equal relaxation times, in 1e-10 m³/C", "methods_and_checks": ["Plane-wave PAW DFT, on perfect crystals at zero pressure, some of which may really be disordered, or stable only at another pressure or temperature. The main method is r²SCAN. Every method takes the main one's 0 K lattice. The transport is semiclassical, and the scattering isn't calculated: all states are assumed to have equal times. The mean is a third of the Hall tensor's trace, and is negative for electrons. Our Hall coefficients missed their lab check, which was fixed beforehand for equal paths. In 15 nonmagnetic compounds at room temperature, two of them silicides and none an aluminide, the main method's differed from the measured ones by a median 59%, with one sign wrong, and 5 of 14 elements' signs were wrong too. For equal times the compounds' differed by 57%, with no sign wrong. With the phonons' own scattering they differed by 39%, with no sign wrong, in the 14 that gave a value. Most of the measurements are of films or were read off figures, and three doubtful ones were left out. Other studies of three of our worst misses, which we looked for only afterwards, differ from those used by up to tenfold and lie nearer to ours, so these figures may overstate our errors up to twofold."], "members": [{"member": "Pd5GaAs (P4/mmm)", "note": "In r²SCAN its bands' parts of the mean Hall coefficient for equal paths nearly cancel, so unequal scattering could change even its sign.", "r²SCAN": 4.49, "PBEsol": 3.2, "LAK": 5.72, "HSE06": 4.57, "r²SCAN with spin–orbit coupling": 4.27}, {"member": "Pd5CdAs (P4/mmm)", "note": "For a field along at least one axis, the Hall coefficient's sign depends on the scattering.", "r²SCAN": 0.522, "PBEsol": 0.337, "LAK": 0.688, "HSE06": 0.662, "r²SCAN with spin–orbit coupling": 0.524}, {"member": "Pd5InAs (P4/mmm)", "note": "For a field along at least one axis, the Hall coefficient's sign depends on the scattering. In r²SCAN its bands' parts of the mean Hall coefficient for equal paths nearly cancel, so unequal scattering could change even its sign.", "r²SCAN": 3.04, "PBEsol": 3.04, "LAK": 3.03, "HSE06": 3.16, "r²SCAN with spin–orbit coupling": 2.66}, {"member": "Pd5HgAs (P4/mmm)", "note": "For a field along at least one axis, the Hall coefficient's sign depends on the scattering.", "r²SCAN": 0.182, "PBEsol": 0.055, "LAK": 0.359, "HSE06": 0.345, "r²SCAN with spin–orbit coupling": 0.119}, {"member": "Pd5TlAs (P4/mmm)", "note": "For a field along at least one axis, the Hall coefficient's sign depends on the scattering. In r²SCAN its bands' parts of the mean Hall coefficient for equal paths nearly cancel, so unequal scattering could change even its sign.", "r²SCAN": 3.34, "PBEsol": 2.59, "LAK": 4.2, "HSE06": 3.19, "r²SCAN with spin–orbit coupling": 4.1}], "agreement": {"margin": 0.05, "all methods": {"on_each_member's_sign": {"agree": 5, "disagree": 0}, "on_each_pair's_order": {"agree": 9, "disagree": 1}}, "PBEsol against r²SCAN": {"on_each_member's_sign": {"agree": 5, "disagree": 0}, "on_each_pair's_order": {"agree": 9, "disagree": 1}, "mean_difference": -0.47, "mean_absolute_difference_as_percent_of_the_mean_size": 20.3, "mean_absolute_difference_in_changes_between_members_as_percent_of_their_mean_size": 28.0}, "LAK against r²SCAN": {"on_each_member's_sign": {"agree": 5, "disagree": 0}, "on_each_pair's_order": {"agree": 10, "disagree": 0}, "mean_difference": 0.485, "mean_absolute_difference_as_percent_of_the_mean_size": 21.1, "mean_absolute_difference_in_changes_between_members_as_percent_of_their_mean_size": 27.8}, "HSE06 against r²SCAN": {"on_each_member's_sign": {"agree": 5, "disagree": 0}, "on_each_pair's_order": {"agree": 9, "disagree": 0, "too_close_to_tell": 1}, "mean_difference": 0.0706, "mean_absolute_difference_as_percent_of_the_mean_size": 5.6, "mean_absolute_difference_in_changes_between_members_as_percent_of_their_mean_size": 6.0}, "r²SCAN with spin–orbit coupling against r²SCAN": {"on_each_member's_sign": {"agree": 5, "disagree": 0}, "on_each_pair's_order": {"agree": 10, "disagree": 0}, "mean_difference": 0.0198, "mean_absolute_difference_as_percent_of_the_mean_size": 12.3, "mean_absolute_difference_in_changes_between_members_as_percent_of_their_mean_size": 21.9}}}, {"quantity": "the transverse magnetoresistance at 295 K, in 10 T and for a path of 10 nm, in %", "methods_and_checks": ["Plane-wave PAW DFT, on perfect crystals at zero pressure, some of which may really be disordered, or stable only at another pressure or temperature. The main method is r²SCAN. Every method takes the main one's 0 K lattice. The transport is semiclassical, and the scattering isn't calculated: all states are assumed to have equal paths. It's a mean over three axes at right angles, and has no lab check."], "members": [{"member": "Pd5GaAs (P4/mmm)", "r²SCAN": 1.5, "PBEsol": 1.3, "LAK": 1.8, "HSE06": 1.4, "r²SCAN with spin–orbit coupling": 1.4}, {"member": "Pd5CdAs (P4/mmm)", "r²SCAN": 1.5, "PBEsol": 1.5, "LAK": 1.4, "HSE06": 1.4, "r²SCAN with spin–orbit coupling": 1.5}, {"member": "Pd5InAs (P4/mmm)", "r²SCAN": 1.4, "PBEsol": 1.3, "LAK": 1.5, "HSE06": 1.3, "r²SCAN with spin–orbit coupling": 1.3}, {"member": "Pd5HgAs (P4/mmm)", "r²SCAN": 1.8, "PBEsol": 1.7, "LAK": 1.8, "HSE06": 1.9, "r²SCAN with spin–orbit coupling": 1.6}, {"member": "Pd5TlAs (P4/mmm)", "r²SCAN": 1.6, "PBEsol": 1.5, "LAK": 1.8, "HSE06": 1.5, "r²SCAN with spin–orbit coupling": 1.6}], "agreement": {"margin": 0.01, "all methods": {"on_each_member's_sign": {"agree": 5, "disagree": 0}, "on_each_pair's_order": {"agree": 3, "disagree": 2, "too_close_to_tell": 5}}, "PBEsol against r²SCAN": {"on_each_member's_sign": {"agree": 5, "disagree": 0}, "on_each_pair's_order": {"agree": 7, "disagree": 0, "too_close_to_tell": 3}, "mean_difference": -0.1, "mean_absolute_difference_as_percent_of_the_mean_size": 6.4, "mean_absolute_difference_in_changes_between_members_as_percent_of_their_mean_size": 44.4}, "LAK against r²SCAN": {"on_each_member's_sign": {"agree": 5, "disagree": 0}, "on_each_pair's_order": {"agree": 5, "disagree": 1, "too_close_to_tell": 4}, "mean_difference": 0.1, "mean_absolute_difference_as_percent_of_the_mean_size": 9.0, "mean_absolute_difference_in_changes_between_members_as_percent_of_their_mean_size": 111.1}, "HSE06 against r²SCAN": {"on_each_member's_sign": {"agree": 5, "disagree": 0}, "on_each_pair's_order": {"agree": 9, "disagree": 0, "too_close_to_tell": 1}, "mean_difference": -0.06, "mean_absolute_difference_as_percent_of_the_mean_size": 6.4, "mean_absolute_difference_in_changes_between_members_as_percent_of_their_mean_size": 44.4}, "r²SCAN with spin–orbit coupling against r²SCAN": {"on_each_member's_sign": {"agree": 5, "disagree": 0}, "on_each_pair's_order": {"agree": 8, "disagree": 0, "too_close_to_tell": 2}, "mean_difference": -0.08, "mean_absolute_difference_as_percent_of_the_mean_size": 5.1, "mean_absolute_difference_in_changes_between_members_as_percent_of_their_mean_size": 55.6}}}]}